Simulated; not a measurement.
{"formula": "Sr2CuSbS5", "space_group": "Cmc2_1", "property": "refractive index and optical absorption", "method": {"name": "r²SCAN by independent particles, moved to HSE06's gap, without excitons, local fields, phonons or spin–orbit coupling", "program": "dft", "known_error": "In our tests on 54 crystals with direct gaps over 1.2 eV, it missed the refractive index measured below the gap by 3% on average, while Abbe numbers were about a quarter too high, and absorption near the edge was often only half the measured."}, "notes": ["The onsets share the error of HSE06's gap. In our tests on 80 compounds of Cu or Ag, HSE06 missed the measured gap by 0.35 eV on average, and was usually too narrow.", "Coordinates of k are in the reciprocal axes of the conventional cell.", "The remaining notes are on the crystal's structure and ground state.", "r²SCAN puts Cu's and Ag's filled d levels too high, so such a compound's gap is typically 0.6 to 1.1 eV too narrow, and can close."], "caution": "Some of these results are doubtful; see the notes after them.", "structure": {"cell": {"a": 4.002, "b": 18.29, "c": 11.365}, "sites": [["Sr", "4a", 0, 0.1135, 0], ["Sr", "4a", 0, 0.1138, 0.408], ["Cu", "4a", 0, 0.4466, 0.143], ["Sb", "4a", 0, 0.2232, 0.7081], ["S", "4a", 0, 0.0825, 0.7072], ["S", "4a", 0, 0.279, 0.0551], ["S", "4a", 0, 0.2795, 0.3595], ["S", "4a", 0, 0.3594, 0.7054], ["S", "4a", 0, 0.4988, 0.9651]], "relaxed_in": "r²SCAN", "starting_structure": "a calculated one from the Alexandria database"}, "values": {"refractive_index_at_long_wavelengths": 4.38, "electronic_permittivity": 19.2, "refractive_index_at_589_nm": 2.35, "refractive_index_at_589_nm_by_polarisation": {"along a": 2.24, "along b": 2.23, "along c": 2.57}, "birefringence_at_long_wavelengths": 1.711, "birefringence_at_589_nm": 0.338, "abbe_number": null, "onset_of_direct_absorption_at_1_per_μm_eV": 0.5, "onset_above_band_gap_eV": 0.1, "onset_of_direct_absorption_at_10_per_μm_eV": 0.57, "direct_absorption_at_589_nm_per_μm": 23, "efficiency_of_an_ideal_solar_cell_0.5_μm_thick_by_direct_absorption_percent": 9.8}, "ground_state": {"method": "r²SCAN", "program": "dft", "energy_above_hull_meV_per_atom": 88, "magnetic_order": "none"}, "notes_on_the_results": {"notes": ["Every transition is moved up by 0.25 eV, which makes the least direct gap 0.50 eV, as in HSE06. The band gap in HSE06 is 0.40 eV, and without phonons nothing is absorbed between the two.", "The transition across r²SCAN's least direct gap, at a point near k = (0.16, 0.11, 0), is allowed: its Kane energy 2|p|²/m is 1.08 eV, as a mean over polarisations (3.0 along a, 0.01 along b and 0.20 along c).", "The polarisations' onsets lie close together: their spread, from where one reaches 1 per μm to where all do, is 0.02 eV.", "Up to 8 eV, the mean ε₂, smoothed by 0.1 eV, has peaks of 26 at 0.8 eV, 6.4 at 1.9 eV, 4.8 at 3.7 eV and 8.3 at 5.3 eV.", "Light of 589 nm lies above the direct gap, so the index there is the real part of a complex one, which we haven't tested and which can change fast with the wavelength. The mean index doesn't rise from 656 nm to 486, where it is 2.81 and 2.43, so it has no Abbe number.", "Sunlight (AM1.5G) offers 66.9 mA/cm² above the band gap of 0.40 eV, of which a film 500 nm thick on a mirror, with no reflection at its front, absorbs 66.7 by direct transitions. With only the radiative loss of a perfect absorber with that gap, a film's efficiency would be 9.8%. That is as uncertain as the absorption near the edge.", "The shift exceeds the gap that it corrects, so the strength of the absorption near the edge is uncertain."]}, "run_times": {"this_property": ["HSE06 single point with band energies, 3 runs (18 atoms, 60 k-points): from 40 s (bands at 9 k-points) to 61 s (bands at 13 k-points) on 32 vCPUs (AMD EPYC), summing to 2.6 min.", "HSE06 single point (18 atoms, 60 k-points): 35 s on 32 vCPUs (AMD EPYC).", "r²SCAN single point with independent-particle optics (18 atoms, 80 k-points, 182 bands, k·p interpolation between the k-points): 3.4 min on 4 vCPUs (AMD EPYC).", "r²SCAN single point with independent-particle optics (18 atoms, 80 k-points, 1 k-point for the optics, 43 empty bands): 82 s on 4 vCPUs (AMD EPYC).", "Together these used 2.0 vCPU-hours."]}}